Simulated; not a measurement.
{"formula": "Sb4O5F2", "space_group": "P2_1", "property": "relaxed structure and formation energy", "method": {"name": "r²SCAN+rVV10", "program": "our DFT code", "known_error": "On layered crystals in our tests, it missed measured formation enthalpies by 0.08 eV per atom and volumes by 1.9% on average. Its competing phases and elements may have used any of our builds. Put on one zero, their energies agreed within 0.13 meV per atom in nine of ten, but about one magnetic run in fifty ended in another state."}, "notes": ["A learned potential took the relaxation's first steps, and DFT finished it. No distortion of lower symmetry was looked for, except any that an order of spins or orbitals brings, so the crystal may be unstable against one.", "The values with spin–orbit coupling rest on a further run, with no atom moved. All the others leave it out. In our tests on six compounds, our DFT code and VASP differed by 0.01 eV per atom on average in the coupling's effect on the formation energy.", "The hull is built from a list of measured and predicted phases of these elements, in the same method. Most of those were relaxed by a learned potential and then loosely by DFT, which in a few left the potential's cell as it was.", "A label such as Sb1 counts that element's sites, in the structure's order.", "The formation energy is relative to rhombohedral Sb, O₂ molecules and F₂ molecules.", "The gap in r²SCAN+rVV10 is typically 20 to 30% too narrow, by our tests."], "values": {"formation_energy_eV_per_atom": -1.681, "energy_above_hull_meV_per_atom": 38, "cohesive_energy_eV_per_atom": 4.15, "band_gap_eV": 3.4, "gap_is_direct": true, "least_direct_gap_eV": 3.4, "density_g_per_cm3": 5.2, "volume_Å3_per_atom": 17.57, "magnetic_order": "none", "formation_energy_with_spin_orbit_eV_per_atom": -1.668, "band_gap_with_spin_orbit_eV": 3.36, "least_direct_gap_with_spin_orbit_eV": 3.36, "dimensions_of_bonding": 2, "is_polar": true, "nearest_neighbours_Å": {"Sb–O": 1.95, "Sb–F": 2.05}, "neighbours": {"Sb1": "3 O (1 at 1.97, 1 at 1.99 and 1 at 2.19 Å) and 2 F at 2.17 and 2.80 Å", "Sb2": "3 O (1 at 1.97, 1 at 2.01 and 1 at 2.46 Å) and 2 F at 2.05 and 2.57 Å", "Sb3 and Sb6": "3 O at 1.95 to 2.00 Å and 1 F at 2.78 to 2.84 Å [SbO₃ trigonal pyramid; more F from 3.17 Å]", "Sb4": "4 O (3 at 1.98 to 2.05 and 1 at 2.56 Å) and 1 F at 2.40 Å [SbO₃ trigonal pyramid]", "Sb5": "3 O (1 at 1.98, 1 at 2.01 and 1 at 2.09 Å) and 1 F at 2.29 Å [SbO₃F, all to one side, with angles of 74 to 153°]", "Sb7 and Sb8": "4 O (2 at 2.03 to 2.07 and 2 at 2.34 to 2.47 Å) and 1 F at 2.07 to 2.14 Å", "O1, O8 and O10": "3 Sb (2 at 1.99 to 2.05 and 1 at 2.36 to 2.46 Å, the nearest two 110 to 138° apart)", "O2, O5 and O7": "2 Sb at 1.95 to 1.97 Å (118 to 135° apart)", "O3": "3 Sb (1 at 2.03, 1 at 2.09 and 1 at 2.19 Å)", "O4": "3 Sb (1 at 2.00, 1 at 2.04 and 1 at 2.34 Å, the nearest two 139° apart)", "O6 and O9": "3 Sb (2 at 1.98 to 2.07 and 1 at 2.47 to 2.56 Å, the nearest two 112° apart)", "F1": "3 Sb (1 at 2.05, 1 at 2.80 and 1 at 2.84 Å)", "F2": "3 Sb (1 at 2.17, 1 at 2.57 and 1 at 2.78 Å)", "F3": "2 Sb at 2.07 and 2.40 Å (97° apart)", "F4": "2 Sb at 2.14 and 2.29 Å (97° apart)"}, "shortest_distances_of_other_pairs_Å": {"Sb–Sb": 3.33}, "lowest_mixture_of_other_formulas": [{"formula": "SbOF", "space_group": "Pnma", "share_of_atoms": 0.545, "formation_energy_eV_per_atom": -1.944, "structure_is_from": "the Materials Project"}, {"formula": "Sb2O3", "space_group": "Pccn", "share_of_atoms": 0.455, "formation_energy_eV_per_atom": -1.449, "structure_is_from": "the Materials Project"}], "energy_above_that_mixture_meV_per_atom": 38}, "structure": {"cell": {"a": 10.853, "b": 5.337, "c": 13.802, "beta": 104.71}, "sites": [["Sb", "2a", 0.0717, 0.0138, 0.2037], ["Sb", "2a", 0.0796, 1, 0.9326], ["Sb", "2a", 0.1825, 0.6791, 0.6625], ["Sb", "2a", 0.2469, 0.5976, 0.4078], ["Sb", "2a", 0.309, 0.585, 0.1305], ["Sb", "2a", 0.3401, 0.1809, 0.8221], ["Sb", "2a", 0.3827, 0.0943, 0.5403], ["Sb", "2a", 0.4246, 0.0958, 0.2745], ["O", "2a", 0.033, 0.8038, 0.0802], ["O", "2a", 0.0778, 0.3063, 0.1184], ["O", "2a", 0.2651, 0.9132, 0.1978], ["O", "2a", 0.2608, 0.7367, 0.5481], ["O", "2a", 0.274, 0.3627, 0.6974], ["O", "2a", 0.3132, 0.4104, 0.2576], ["O", "2a", 0.3228, 0.8618, 0.751], ["O", "2a", 0.3475, 0.9214, 0.4051], ["O", "2a", 0.4085, 0.4142, 0.4628], ["O", "2a", 0.4824, 0.7301, 0.1898], ["F", "2a", 0.0752, 0.0874, 0.787], ["F", "2a", 0.1297, 0.6002, 0.8466], ["F", "2a", 0.1978, 0.2266, 0.4891], ["F", "2a", 0.4247, 0.2283, 0.128]], "relaxed_in": "r²SCAN+rVV10", "before_relaxation": {"source": "a calculated one from the Alexandria database", "space_group": "P2_1", "cell": {"a": 11.112, "b": 5.51, "c": 14.337, "beta": 101.84}, "sites": [["Sb", "2a", 0.0663, 0, 0.1969], ["Sb", "2a", 0.0722, 0.9847, 0.9261], ["Sb", "2a", 0.1965, 0.6788, 0.6657], ["Sb", "2a", 0.2555, 0.6054, 0.4125], ["Sb", "2a", 0.3111, 0.5882, 0.1365], ["Sb", "2a", 0.3425, 0.1798, 0.8145], ["Sb", "2a", 0.3817, 0.1024, 0.5338], ["Sb", "2a", 0.4152, 0.1011, 0.269], ["O", "2a", 0.0391, 0.7838, 0.0812], ["O", "2a", 0.0802, 0.2884, 0.1153], ["O", "2a", 0.2623, 0.9113, 0.2006], ["O", "2a", 0.2659, 0.7443, 0.5486], ["O", "2a", 0.2895, 0.3712, 0.6963], ["O", "2a", 0.3069, 0.4114, 0.2578], ["O", "2a", 0.3322, 0.8699, 0.7435], ["O", "2a", 0.3531, 0.9251, 0.4053], ["O", "2a", 0.4127, 0.4196, 0.4587], ["O", "2a", 0.4799, 0.7334, 0.1906], ["F", "2a", 0.0746, 0.075, 0.7865], ["F", "2a", 0.1294, 0.597, 0.8499], ["F", "2a", 0.2014, 0.2387, 0.4873], ["F", "2a", 0.4214, 0.2345, 0.1278]]}}, "notes_on_the_results": {"notes": ["Through its 3 to 4 O and 1 to 2 F, each Sb shares edges with 0 to 2 Sb, and corners with 3 to 6 Sb (Sb–O/F–Sb 96 to 139°).", "The strongest bonds, judged by their lengths, form layers, and the shortest contact between those is Sb–F at 2.78 Å.", "Another structure of this formula, one from the Materials Project in space group Pnma, whose strongest bonds, judged by their lengths, form chains, lies 9 meV per atom below the crystal. That structure has a formation energy of −1.690 eV per atom and 15.5 Å³ per atom, and is listed with 44 atoms in its primitive cell. On its own mesh of k-points, that structure's gap is 3.5 eV in r²SCAN+rVV10.", "The Sb₂O₃ in the mixture lies 4 meV per atom below its usual form, which is in space group Fd-3m (COD 9007609).", "No moments survive from a start with parallel spins.", "The band gap is direct, at the zone-boundary point k = (0.5, 0, −0.5). The valence bands are as high at Γ, to within 0.01 eV. Here k is in the reciprocal axes of the conventional cell."]}, "run_times": {"relaxation_and_ground_state": ["The learned potential PET-MAD, first guess at the structure, which DFT may not use (44 atoms): 24 s on 4 vCPUs (AMD EPYC).", "Our DFT code, r²SCAN+rVV10 single point, 2 runs (44 atoms): 19 s (12 k-points) and 21 s (16 k-points, spin-polarised) on 16 vCPUs (Intel Xeon).", "Our DFT code, r²SCAN+rVV10 relaxation, 2 runs (44 atoms): 54 s (16 k-points, 10 steps) and 58 s (60 k-points, 2 steps) on 16 vCPUs (Intel Xeon).", "Our DFT code, r²SCAN+rVV10 single point with band energies, 2 runs (44 atoms, 16 k-points): 56 s (bands at 44 k-points) and 70 s (bands at 28 k-points) on 16 vCPUs (Intel Xeon).", "Our DFT code, r²SCAN+rVV10+SOC single point with band energies (44 atoms, 12 k-points, bands at 13 k-points): 2.0 min on 16 vCPUs (Intel Xeon).", "Together these used 1.8 vCPU-hours."]}}